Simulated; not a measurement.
{"formula": "Sr3TeS2", "space_group": "Immm", "property": "point defect", "of": {"defect": "interstitial Sr"}, "method": {"name": "r²SCAN+rVV10 supercell at one k-point, searched from several starting structures in PBEsol, corrected for its size, and set against HSE06's band edges", "program": "VASP 6.6.1, with our DFT code for the band edges and the permittivity, and pydefect 0.10.1 for the correction"}, "notes": ["Charges from +2 to 0 were calculated, in a supercell of 48 atoms whose images lie 10.8 Å apart. There, at one mean-value k-point, away from Γ, VASP relaxed six defect structures with PBEsol, and then, with r²SCAN+rVV10, the best at each charge that the defect held. A relaxation stops, often at its first step in the second functional, once it is predicted to gain under 4 meV more in the first or 8 meV in the second, and that gain is counted. One that runs out of steps may have up to 50 meV left. The size correction (after Kumagai and Oba) uses a static permittivity of 10.6 to 14.2 by axis.", "Only its likeliest places were calculated, so a lower one may have been missed. Only the nearest neighbours are listed, so longer bonds may be left out. HSE06 often makes so wide a gap too narrow, by a few tenths of an eV or, in the widest, by over 2 eV, so levels may lie further from one edge or both than is given, and one just inside the true gap may be missed. The edges' error also passes into the formation energies of charged states, and of those with a shallow or localised carrier.", "The remaining notes are on the crystal's structure and ground state.", "The gap in r²SCAN+rVV10 is typically 20 to 30% too narrow, by our tests.", "With spin–orbit coupling a gap in r²SCAN+rVV10 is usually too narrow, so it needn't be nearer the real one than the gap without."], "caution": "Some of these results are doubtful; see the notes after them.", "values": {"host_band_gap_eV": 2.65, "stable_charges": [2, 1, 0], "further_charges_may_be_stable": true, "transition_levels": [{"charges": "+2/+1", "above_valence_band_eV": 2.48, "below_conduction_band_eV": 0.16, "kind": "shallow donor"}, {"charges": "+1/0", "above_valence_band_eV": 2.61, "below_conduction_band_eV": 0.04, "kind": "shallow donor"}], "formation_energy_with_fermi_level_at_valence_band_top_eV": {"+2": -1.03, "+1": 1.45, "0": 4.06}, "formation_energy_with_fermi_level_in_mid_gap_eV": 1.61, "growth_for_these_energies": {"favours_the_defect": "most", "chemical_potentials_from_elements_at_0_K_eV": {"Sr": 0.0}, "in_equilibrium_with": ["the phases into which the crystal would decompose, in its place", "elemental Sr"]}, "opposite_growth": {"chemical_potentials_from_elements_at_0_K_eV": {"Sr": -4.08}, "in_equilibrium_with": ["the phases into which the crystal would decompose, in its place", "elemental Te", "solid SrTe from the Materials Project"], "adds_to_formation_energy_eV": 4.08}}, "structure": {"cell": {"a": 4.384, "b": 6.296, "c": 13.246}, "sites": [["Sr", "2a", 0, 0, 0], ["Sr", "4i", 0, 0, 0.3176], ["Te", "2d", 0.5, 0, 0.5], ["S", "4j", 0.5, 0, 0.165]], "relaxed_in": "r²SCAN+rVV10", "starting_structure": "a calculated one from the Alexandria database"}, "ground_state": {"method": "r²SCAN+rVV10", "program": "our DFT code", "energy_above_hull_meV_per_atom": 55, "magnetic_order": "none"}, "notes_on_the_results": {"notes": ["Aligned by the mean electrostatic potential, HSE06's valence-band top lies 0.30 eV below r²SCAN+rVV10's, and its conduction-band bottom 0.19 eV above r²SCAN+rVV10's, whose gap is 2.16 eV with the supercell's settings. These values leave out spin–orbit coupling, which narrows the ground state's gap by 0.10 eV. Unless it is said below, a deep level stays put while those edges move, so its depth changes by that edge's shift.", "The level (+2/+1) is shallow: no deeper state of its electron was found by a search that began in PBEsol, and a hydrogen-like model with a calculated band mass of 0.4 free-electron masses binds it by roughly 0.16 eV. The level (+1/0) is shallow: no deeper state of its electron was found by a search that began in PBEsol, and a hydrogen-like model with a calculated band mass of 0.4 free-electron masses binds it by roughly 0.039 eV.", "At a charge of +2, it has 2 S at 2.68 Å, 2 Te at 3.12 Å and 2 Sr at 3.16 Å, and 2 Sr atoms have moved 0.8 Å away from it.", "These energies put the crystal 55 meV per atom above its competing phases of other formulas, so it is taken as level with them, which narrows the chemical potentials' range or fixes them.", "No run was made at a negative charge, since the search stops where PBEsol shows no level of the defect's own for more electrons, so such a state isn't ruled out.", "With the Fermi level less than 0.52 eV above the valence-band top its energy is below zero, so it would form until it had pushed the Fermi level back. No growth is in equilibrium with so unstable a crystal. Its own atoms' chemical potentials are on average 0.06 eV higher than those that are used, and one element's may be many times that, which would shift the formation energies, but not the levels."], "on_the_method": {"known_error": "This sort of defect wasn't checked systematically, but donors' levels deeper than 0.1 eV were 0.4 eV from measured ones on average, and anion vacancies' 0.6 eV; formation energies were 0.5 eV off for Schottky and Frenkel pairs, nearly all in halides, and a like calculation of neutral oxygen vacancies was 0.8 eV off."}}, "run_times": {"this_property": ["Our DFT code, r²SCAN single point, 2 runs (6 atoms): 6 s (48 k-points) and 10 s (192 k-points) on 4 vCPUs (AMD EPYC).", "Our DFT code, r²SCAN single point with band energies, 3 runs (6 atoms): from 8 s (48 k-points, bands at 24 k-points) to 13 s (48 k-points, bands at 78 k-points) on 4 vCPUs, summing to 31 s.", "Our DFT code, HSE06 single point with band energies (6 atoms, 48 k-points, bands at 2 k-points): 45 s on 16 vCPUs (Intel Xeon).", "Our DFT code, r²SCAN DFPT Γ-point phonons, permittivity and Born charges with their ground state (6 atoms, 72 k-points, further k-points of its own for the field's response): 37 s on 16 vCPUs (Intel Xeon).", "pydefect, finite-size charge corrections, 5 runs: 2 to 3 s each on 4 vCPUs (AMD EPYC), summing to 11 s.", "Its runs, timed or not, include those on the perfect crystal, and any on an element, but not those behind its hull of competing phases."]}}